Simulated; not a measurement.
{"material": "amorphous Mo₆₅Ni₃₅", "nominal_atomic_percent": {"Mo": 65.0, "Ni": 35.0}, "how_its_cells_were_made": "The learned potential PET-MAD-S 1.6 cooled 6 melts of about 100 atoms (starting temperature 1800 to 2100 K) at 14 to 47 K/ps, with its pressure corrected to DFT's, to 45% of their starting temperature, and then to 300 K in a few ps. VASP, in r²SCAN at one k-point, without spin, then relaxed each glass's atoms and volume at 0 K. So fast a quench leaves more disorder than a real glass has, and the composition may really crystallise or unmix.", "cell": "Number 4 of 6. One cell's values scatter about the glass's.", "atoms_in_the_cell": {"Mo": 65, "Ni": 35}, "structure": {"method": "A learned potential's quench, relaxed in r²SCAN by VASP.", "cubic_cell_side_angstrom": 11.191, "positions_angstrom": {"Mo": [[6.1, 8.16, 4.66], [1.14, 7.53, 9.06], [4.32, 6.75, 3.36], [2.25, 3.01, 0.38], [7.21, 5.77, 0.06], [8.53, 2.94, 8.4], [6.57, 3.34, 10.24], [9.62, 6.85, 1.5], [1.86, 5.62, 4.29], [10.34, 0.82, 8.94], [6.15, 0.68, 10.67], [10.54, 2.84, 6.89], [4.54, 2.73, 5.68], [3.68, 9.4, 3.5], [1.57, 8.2, 4.35], [0.04, 9.79, 9.78], [4.96, 9.43, 10.5], [3.27, 3.69, 3.36], [0.48, 3.45, 4.28], [9.8, 2.14, 2.07], [3.52, 10.4, 6.02], [11.08, 2.79, 10.69], [10.77, 4.81, 8.66], [2.22, 10.81, 8.69], [9.73, 9.51, 7.66], [3.6, 7.74, 5.98], [6.05, 4.45, 7.72], [6.06, 6.83, 6.96], [3.63, 0.05, 0.92], [3.72, 0.75, 3.42], [8.52, 6.91, 4.37], [5.61, 9.2, 1.84], [9.02, 3.55, 4.56], [6.0, 0.59, 6.17], [9.99, 9.93, 5.09], [8.07, 9.36, 3.04], [8.13, 5.81, 8.74], [8.28, 4.72, 2.51], [4.49, 4.72, 10.46], [7.34, 11.04, 8.23], [8.94, 0.84, 6.45], [0.69, 0.47, 6.69], [7.34, 2.55, 1.48], [2.96, 5.45, 1.37], [1.2, 1.49, 2.35], [1.13, 9.09, 6.95], [2.04, 4.7, 9.38], [0.28, 4.29, 1.96], [0.58, 5.69, 11.12], [5.55, 4.8, 1.95], [3.92, 5.16, 5.9], [8.6, 10.34, 10.25], [9.24, 4.36, 11.02], [3.73, 8.61, 8.41], [3.86, 1.73, 9.8], [5.64, 7.0, 9.49], [6.09, 2.58, 3.75], [7.45, 8.34, 0.28], [9.62, 7.45, 10.11], [8.06, 0.83, 3.97], [6.28, 5.09, 4.62], [4.61, 2.52, 1.25], [1.2, 10.67, 4.23], [1.77, 3.71, 6.6], [1.23, 10.1, 1.64]], "Ni": [[1.5, 0.65, 10.8], [2.44, 9.37, 10.66], [3.2, 1.43, 7.24], [8.64, 1.73, 10.68], [8.29, 5.17, 6.36], [0.59, 8.09, 0.35], [10.75, 5.18, 5.97], [4.76, 11.03, 8.43], [3.67, 6.07, 8.19], [10.57, 1.3, 4.52], [10.55, 5.84, 3.67], [7.65, 9.87, 5.68], [5.83, 10.58, 4.17], [2.14, 1.75, 5.0], [1.06, 6.88, 2.28], [10.6, 8.46, 3.13], [7.19, 2.84, 6.14], [1.41, 2.26, 8.74], [5.04, 7.02, 0.76], [10.7, 7.56, 5.48], [5.81, 2.0, 8.15], [10.5, 0.41, 0.41], [8.19, 0.08, 1.32], [8.33, 7.7, 6.6], [1.54, 6.3, 6.88], [10.22, 10.9, 2.76], [3.09, 6.97, 10.48], [3.01, 8.17, 1.45], [7.45, 8.54, 8.75], [3.82, 3.56, 8.14], [5.98, 0.5, 2.1], [9.8, 9.32, 1.0], [5.73, 9.31, 7.04], [6.9, 6.96, 2.46], [10.3, 6.93, 7.65]]}}, "density": {"method": "The volume that VASP's r²SCAN gave after the learned potential's quench.", "known_error": "Against 31 measured amorphous metals it was 3% high on average, and its root-mean-square error in a change was 9%.", "g_per_cm3": 9.82}, "resistivity": {"method": "Calculated by the Kubo–Greenwood formula, in r²SCAN without spin, by our plane-wave PAW DFT code, at 500 eV on a shifted 3×3×3 mesh. The formula's delta function is broadened to a half-width of 0.1 eV at 1/e of its height. The conductivity is averaged over the axes. The structure is VASP's relaxed one, with no thermal motion, so the temperature enters only by the Fermi function. Spin–orbit coupling, localisation beyond the cell, and a real sample's impurities, voids and surfaces are left out.", "known_error": "It narrowly missed our bar on 93 measured amorphous metals with under 40% of Mn, Fe and Co. It was about 10% low on average, and the root-mean-square error of the logarithm was 26% (32% among films), against 53% for one constant. By a split made afterwards, the 71 that are based on transition metals give 21% against 28%, with 83% of clearly different pairs in the right order, where our bar is 85%. All ten that measure over 300 µΩ cm came out at 0.4 to 0.7 of that. Only one of the 93 held nitrogen, and none was a boride or phosphide of an early transition metal.", "cautions": ["Some of these results are doubtful; see the notes after them."], "at_300_k_microohm_cm": 119.0, "at_other_broadenings_microohm_cm": {"0.05 eV": 125.0, "0.2 eV": 112.0, "0.4 eV": 108.0}, "notes_on_the_results": {"cautions": ["In this cell, the program found no broadening at which the conductivity is level at 300 K.", "Among the checked alloys that were calculated at 100 to 200 µΩ cm, one constant did as well as this method (22%), so a small difference from another such alloy may not be real."]}}, "density_of_states": {"method": "Our sums over the same levels, in r²SCAN without spin, by our plane-wave PAW DFT code, each broadened by exp(−x²/s²) with s = 0.15 eV, and counting both spins.", "known_error": "It wasn't checked against measurements. A measured Sommerfeld coefficient is larger than the bare one, by the electrons' coupling to vibrations and spins.", "at_the_fermi_level_per_ev_and_atom": 0.87}, "run_times": ["r²SCAN ground state and Kubo–Greenwood sums in our DFT code (100 atoms): 325 s on 16 vCPUs (AMD EPYC)."]}